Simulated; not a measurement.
{"formula": "Sr2NF", "space_group": "Fd-3m", "property": "orbital make-up of the electronic states", "method": {"name": "r²SCAN, with Löwdin's projections of the states", "program": "our DFT code", "known_error": "In our tests on 61 crystals, our DFT code and VASP agreed within 0.05 eV on a centre and 1 point on a share nine times in ten, but another choice of orbitals often changes a share by 10 to 60% of itself, and typically moves a centre by 0.1 eV, or by 0.3 for an early metal's d and 0.7 for a metal's p."}, "notes": ["Our DFT code projects the states on free atoms' orbitals, made orthogonal by Löwdin's method, and our own script averages over energy, so counts and shares are approximate.", "A shell's centre is the mean energy of the middle 80% of its filled states, over all its element's atoms, and its marks are the means around their 10% and 90% points. Its count includes its share of the bonds, so a formally empty shell has one too.", "What a shell has below the lowest energy that is counted, as in the 2s bands of N, O and F, is left out, so its count can be short.", "Energies are from the valence-band top, and states are counted down to −12 eV. A shell may have gaps between its marks, so its centre is a mean and needn't be a level. Weight in a distant band can pull a mark far out, and the centre too.", "The shares of the highest filled and the lowest empty state are means over any states that are degenerate with them. Those within 0.3 eV can differ, since a flatter band nearby can outweigh that state.", "The empty d shell of Sr is projected on for the shares, and not for the counts.", "The d shell of Sr is wide enough to take in part of the neighbours' states, so its weight in the filled states can be too high.", "The remaining notes are on the crystal's structure and ground state.", "The gap in r²SCAN is typically 20 to 30% too narrow, by our tests."], "caution": "Some of these results are doubtful; see the notes after them.", "structure": {"origin_choice": 2, "cell": {"a": 10.643}, "sites": [["Sr", "32e", 0.2411, 0.2411, 0.2411], ["N", "16c", 0, 0, 0], ["F", "16d", 0.5, 0.5, 0.5]], "relaxed_in": "r²SCAN", "starting_structure": "a calculated one from the Open Quantum Materials Database"}, "values": {"filled_shells": {"N 2p": {"electrons_per_atom": 4.9, "centre_eV": -0.35, "lower_mark_eV": -0.9, "upper_mark_eV": -0.1}, "F 2p": {"electrons_per_atom": 5.8, "centre_eV": -6.1, "lower_mark_eV": -6.3, "upper_mark_eV": -6.0}}, "shares_within_0.3_eV_of_the_valence_band_top_percent": {"N 2p": 75, "Sr 4d": 21, "the rest": 4}, "shares_within_0.3_eV_of_the_conduction_band_bottom_percent": {"Sr 4d": 44, "N 2p": 3, "the rest": 52}, "shares_of_the_highest_filled_state_percent": {"N 2p": 77, "Sr 4d": 21, "the rest": 2}, "shares_of_the_lowest_empty_state_percent": {"Sr 4d": 36, "the rest": 64}}, "ground_state": {"method": "r²SCAN", "program": "our DFT code", "energy_above_hull_meV_per_atom": 0, "magnetic_order": "none"}, "notes_on_the_results": {"notes": ["The rest of the states lies in shells that aren't named, such as most elements' outer s, or in no orbital, as between the atoms. At the conduction-band bottom it is so large that the named shells are a poor description. Most metals' empty p shells aren't projected on, so their neighbours' counts and shares take in part of that weight."]}, "run_times": {"this_property": ["Our DFT code, r²SCAN single point with density of states, 2 runs (16 atoms, 4×4×4 k-mesh, 9×9×9 k-mesh for the density of states): 6 s each on 16 vCPUs (AMD EPYC).", "Of these, the runs added for the analysis of the shells used 96 vCPU-seconds.", "Of these, the runs added for the analysis of the band edges used 96 vCPU-seconds."]}}